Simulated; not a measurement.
{"formula": "VTeSe4", "space_group": "C2/m", "property": "band gap", "method": {"name": "HSE06, without phonons or spin–orbit coupling", "program": "dft", "known_error": "In our tests HSE06 left no gap in two magnets that are measured to have one of about 1 eV or more."}, "notes": ["The calculation keeps the crystal's symmetry, so it could miss a gap that needs orbitals or charges to order, or atoms to pair.", "The remaining notes are on the crystal's structure and ground state.", "Without a U, r²SCAN+rVV10 can turn an insulating sulfide or selenide with moments into a metal, as r²SCAN did GaV₄S₈ in our tests, though most such metals had no gap in HSE06 either.", "r²SCAN+rVV10 can give a metal moments that are too large, or that the real one lacks, and can choose the wrong order."], "caution": "The crystal's structure or ground state is in some doubt; see the notes after the results.", "structure": {"cell": {"a": 12.303, "b": 3.661, "c": 6.659, "beta": 99.14}, "sites": [["V", "2a", 0, 0, 0], ["Te", "2d", 0, 0.5, 0.5], ["Se", "4i", 0.1282, 0, 0.3407], ["Se", "4i", 0.3807, 0, 0.1174]], "relaxed_in": "r²SCAN+rVV10", "starting_structure": "a calculated one from the Open Quantum Materials Database"}, "values": {"band_gap_eV": 0.0}, "ground_state": {"method": "r²SCAN+rVV10", "program": "dft", "energy_above_hull_meV_per_atom": 28, "band_gap_eV": 0.0, "band_gap_with_spin_orbit_eV": 0.0, "magnetic_order": "ferromagnetic", "kind_of_order_is_decided_in_this_method": false}, "notes_on_the_results": {"notes": ["The valence and conduction bands overlap, by at least 0.12 eV.", "It isn't counted as a half-metal in HSE06: the majority spin has a gap of 0.31 eV, but the Fermi level lies at or beyond its upper edge.", "The remaining notes are on the crystal's structure and ground state.", "The crystal's relaxation began in space group P-1 with 6 atoms in the primitive cell, and ended within 0.03 Å of the higher symmetry of space group C2/m.", "The magnetic order is undecided, since the lowest states are too close to rank with confidence."]}, "run_times": {"this_property": ["HSE06 single point with band energies, 2 runs (6 atoms, 128 k-points, bands at 10 k-points, spin-polarised): 83 to 99 s each on 16 vCPUs (AMD EPYC).", "PBEsol+U single point, 2 runs (6 atoms, 16 k-points, spin-polarised): 7 to 8 s each on 4 vCPUs (Intel Xeon).", "PBEsol+U search for the lowest filling of the orbitals (6 atoms, 16 k-points, spin-polarised, light settings): 47 s on 4 vCPUs (Intel Xeon).", "Together these used 53 vCPU-minutes."]}}